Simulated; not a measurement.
{"formula": "SrTiO3", "space_group": "Pm-3m", "property": "the electronic and static permittivities, Born charges and optical vibrations at Γ", "method": {"name": "the dielectric response, starting from the crystal as relaxed in HSE06", "program": "our DFT code", "run_in": "HSE06", "as_run": ["Our DFT code calculated the response to a field and the vibrations at Γ by perturbation theory in HSE06, for the relaxed crystal."], "by_quantity": ["birefringence: HSE06, of the electrons alone, at long wavelengths; in size", "refractive index: HSE06, of the electrons alone, at long wavelengths"], "in_general": "Perturbation theory gives the electronic permittivity and, except in most magnets, the Born charges. Where it can't take the ground state's functional, another stands in. Harmonic vibrations give the ions' part. Against measurements, r²SCAN's electronic permittivity was typically 5% off (HSE06's 2%), at worst 31% high or 66% low, and the top frequency 3%. Across 120 crystals, r²SCAN's static permittivity was typically 4% off below 20, and 21% above. Our DFT code gives the electrons' response and force constants. A repeat uses VASP. Our own scripts take slopes where runs give only forces or Berry phases, impose symmetry and sum rules, find the modes, and apply Gonze and Lee's formulas."}, "notes": ["Our DFT code calculated the response to a field and the vibrations at Γ by perturbation theory in HSE06, for the relaxed crystal."], "caution": "Some of these results are doubtful; see the notes after them.", "structure": {"cell": {"a": 3.895}, "sites": [["Sr", "1a", 0, 0, 0], ["Ti", "1b", 0.5, 0.5, 0.5], ["O", "3c", 0, 0.5, 0.5]], "relaxed_in": "HSE06", "starting_structure": "a measured one from the Crystallography Open Database"}, "values": {"electronic_permittivity": 5.07, "static_permittivity": null, "refractive_index": 2.252, "birefringence": 0, "lowest_optical_vibration_at_Γ_in_cm⁻¹": -107, "highest_vibration_at_Γ_without_the_longitudinal_shift_in_cm⁻¹": 536, "highest_vibration_at_Γ_with_the_longitudinal_shift_in_cm⁻¹": 782}, "notes_on_the_results": {"notes": ["Electronic permittivity ε∞, with the ions held: 5.07. Well below the gap and above the vibrations, the mean gives a refractive index of 2.252.", "Born charges in e, as means over directions: Sr +2.53, Ti +6.88, O −3.14 (principal values −5.50, −1.95 and −1.95).", "The static permittivity is too unsure to count as a result. A vibration at Γ is imaginary, at 107i cm⁻¹, so in HSE06 the crystal would distort, unless zero-point motion or heat holds it. The ions' response holds only at a minimum. Moving the atoms along the vibration at 107i cm⁻¹ would lower the space group to P4mm, R3m or Amm2, or further, depending on how its components are combined. From the electrons and the real vibrations alone, the static permittivity would be 6.73.", "Optical vibrations at Γ, without the longitudinal shift, in cm⁻¹: 107i* (×3), 159* (×3), 256 (×3), 536* (×3). Those marked * are infrared-active. The lowest one's kinetic energy is 66% O and 30% Ti, and the highest one's 99% O. With the field that a long polar wave brings, the highest frequency in any direction is 782 cm⁻¹, and that vibration's kinetic energy is 78% O and 20% Ti."], "on_the_method": {"caveats": ["The static permittivity is too unsure to count as a result. A vibration at Γ is imaginary, at 107i cm⁻¹, so in HSE06 the crystal would distort, unless zero-point motion or heat holds it."]}}, "run_times": {"this_calculation": ["Our DFT code, HSE06 DFPT Γ-point phonons with their ground state (5 atoms, 256 k-points): 4.4 min on 16 vCPUs (Intel Xeon).", "Our DFT code, HSE06 single point (5 atoms, 5×5×5 k-mesh): 6 s on 16 vCPUs (Intel Xeon).", "Our DFT code, HSE06 DFPT permittivity and Born charges with their ground state (5 atoms, 5×5×5 k-mesh, 6×6×6 k-mesh for the field's response in a reduced basis, 3×3×3 k-mesh for the exact exchange in that response): 1.8 min on 16 vCPUs (Intel Xeon).", "Together these used 1.7 vCPU-hours."]}}